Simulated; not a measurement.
{"formula": "BaSrZr2O6", "space_group": "P4/mmm", "property": "refractive index and optical absorption", "method": {"name": "r²SCAN by independent particles, moved to HSE06's gap, without excitons, local fields, phonons or spin–orbit coupling", "program": "dft", "known_error": "In our tests on 54 crystals with direct gaps over 1.2 eV, it missed the refractive index measured below the gap by 3% on average, while Abbe numbers were about a quarter too high, and absorption near the edge was often only half the measured."}, "notes": ["The remaining notes are on the crystal's structure and ground state.", "The gap in r²SCAN is typically 20 to 30% too narrow, by our tests."], "values": {"refractive_index_at_long_wavelengths": 2.0, "electronic_permittivity": 4.01, "refractive_index_at_589_nm": 2.04, "birefringence_at_long_wavelengths": 0.0, "birefringence_at_589_nm": 0.0, "abbe_number": 37, "onset_of_direct_absorption_at_1_per_μm_eV": 5.15, "onset_above_band_gap_eV": 0.38, "onset_of_direct_absorption_at_10_per_μm_eV": 5.68, "direct_absorption_at_589_nm_per_μm": 0, "efficiency_of_an_ideal_solar_cell_0.5_μm_thick_by_direct_absorption_percent": 0.0}, "structure": {"cell": {"a": 4.176, "c": 8.352}, "sites": [["Ba", "1a", 0, 0, 0], ["Sr", "1b", 0, 0, 0.5], ["Zr", "2h", 0.5, 0.5, 0.2534], ["O", "1c", 0.5, 0.5, 0], ["O", "1d", 0.5, 0.5, 0.5], ["O", "4i", 0, 0.5, 0.2567]], "relaxed_in": "r²SCAN", "starting_structure": "a calculated one from the Materials Project"}, "ground_state": {"method": "r²SCAN", "program": "dft", "energy_above_hull_meV_per_atom": 25, "magnetic_order": "none"}, "notes_on_the_results": {"notes": ["Every transition is moved up by 1.03 eV, which makes the least direct gap 5.12 eV, as in HSE06. The band gap in HSE06 is 4.77 eV, and without phonons nothing is absorbed between the two.", "The transition across r²SCAN's least direct gap, at Γ, is weak: its Kane energy 2|p|²/m is 0.81 eV, as a mean over polarisations (0.80 across c and 0.82 along c). Several states lie at each end, and the Kane energy is summed over those at one end. The first transition at that point whose mean Kane energy is 1 eV or more lies 0.58 eV higher.", "Up to 12 eV, the mean ε₂, smoothed by 0.1 eV, has peaks of 8.2 at 7.9 eV, 6.2 at 9.7 eV and 5.6 at 11.2 eV.", "The onsets share the error of HSE06's gap. In our tests on crystals other than halides to which it gave 4 to 6 eV, HSE06 missed 14 measured band gaps by 0.4 eV on average, nearly always too narrow, and 28 edges of absorption by as much, either way."]}, "run_times": {"this_property": ["HSE06 single point with band energies (10 atoms, 75 k-points, bands at 5 k-points): 15 s on 16 vCPUs (AMD EPYC).", "r²SCAN single point with independent-particle optics, 2 runs (10 atoms, 128 k-points): 8 s (1 k-point for the optics, 39 empty bands) and 97 s (52 empty bands, k·p interpolation between the k-points) on 4 vCPUs (AMD EPYC).", "Together these used 11 vCPU-minutes."]}}